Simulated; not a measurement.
{"material": "amorphous Ge₂₂Sb₂₂Se₅₆", "nominal_atomic_percent": {"Ge": 22.0, "Sb": 22.0, "Se": 56.0}, "how_its_cells_were_made": "A learned potential (a NEP) cooled 6 melts of about 100 atoms (starting temperature 1200 K) at 0.7 K/ps, under 0.3 GPa, and another, PET-MAD, annealed them. VASP, in r²SCAN+rVV10 without spin, then relaxed each glass's atoms and volume at 0 K. The melts were cooled under a load, which was chosen to bring six trial glasses near their measured densities. So fast a quench leaves more disorder than a real glass has, and the composition may really crystallise or unmix.", "cell": "Number 1 of 6. One cell's values scatter about the glass's.", "atoms_in_the_cell": {"Ge": 22, "Sb": 22, "Se": 56}, "structure": {"method": "A learned potential's quench, last relaxed in r²SCAN+rVV10 by our DFT code.", "cubic_cell_side_angstrom": 14.378, "positions_angstrom": {"Ge": [[7.88, 12.71, 13.65], [2.29, 11.47, 9.17], [1.67, 4.56, 5.36], [10.38, 10.65, 10.6], [10.89, 0.19, 1.23], [1.35, 4.59, 2.2], [10.31, 6.95, 9.53], [10.27, 12.22, 1.88], [3.21, 7.83, 9.45], [2.57, 1.46, 3.71], [2.95, 11.73, 12.69], [13.16, 13.29, 12.66], [13.62, 10.65, 1.62], [1.32, 0.7, 8.65], [6.63, 7.17, 2.18], [11.56, 5.21, 1.73], [14.25, 7.51, 5.22], [12.47, 2.38, 9.4], [4.16, 1.34, 10.09], [5.0, 12.32, 11.45], [4.55, 0.01, 14.28], [9.13, 0.69, 4.09]], "Sb": [[4.38, 2.54, 0.8], [13.64, 6.43, 7.6], [6.9, 9.42, 8.74], [13.49, 7.34, 14.0], [6.91, 4.41, 9.1], [10.14, 12.07, 7.27], [12.02, 7.16, 3.7], [5.98, 5.7, 12.79], [6.62, 1.63, 6.61], [6.95, 10.09, 4.49], [2.82, 13.08, 5.57], [11.04, 7.44, 6.9], [2.0, 10.62, 4.09], [5.42, 6.83, 6.0], [2.74, 3.65, 13.02], [9.56, 4.52, 10.38], [8.25, 3.68, 1.64], [9.98, 0.69, 11.35], [5.66, 10.04, 0.32], [1.5, 4.16, 8.02], [11.44, 2.66, 12.98], [14.06, 8.46, 9.55]], "Se": [[11.0, 7.01, 0.09], [3.63, 3.44, 4.53], [9.07, 1.25, 0.19], [4.2, 14.18, 3.51], [1.63, 0.68, 10.91], [8.73, 12.28, 9.41], [3.16, 9.87, 14.1], [6.83, 3.35, 13.74], [10.75, 5.45, 5.27], [4.51, 12.37, 9.11], [10.75, 3.57, 8.31], [0.91, 0.33, 4.94], [0.96, 12.11, 2.28], [11.88, 0.13, 9.64], [3.14, 1.88, 7.61], [14.26, 9.94, 5.44], [8.79, 9.96, 6.43], [11.83, 11.03, 3.17], [7.2, 4.16, 6.52], [4.26, 3.73, 10.96], [6.14, 4.99, 2.78], [5.68, 0.14, 12.15], [2.24, 9.43, 7.91], [9.1, 0.85, 6.44], [13.1, 10.89, 13.74], [8.2, 7.92, 3.83], [7.23, 1.93, 3.33], [7.44, 7.33, 14.32], [12.92, 0.85, 0.09], [1.72, 2.02, 1.55], [10.71, 13.0, 12.66], [0.78, 12.84, 7.84], [6.82, 10.95, 12.06], [5.01, 8.57, 10.67], [0.01, 8.39, 1.89], [13.8, 4.82, 0.49], [8.74, 8.53, 10.5], [1.2, 11.12, 11.22], [12.1, 7.55, 11.05], [11.78, 10.45, 8.48], [9.02, 10.79, 0.48], [5.03, 9.45, 6.2], [11.25, 1.34, 3.32], [2.33, 13.68, 13.89], [4.8, 8.63, 2.51], [2.13, 6.81, 4.65], [5.92, 12.71, 1.06], [8.67, 12.81, 3.56], [3.67, 5.94, 13.92], [7.4, 7.06, 7.68], [14.23, 3.85, 4.07], [1.49, 6.97, 10.81], [3.84, 5.99, 7.99], [13.34, 3.42, 11.32], [6.93, 1.71, 9.2], [14.0, 2.12, 7.55]]}}, "density": {"method": "The volume that VASP's r²SCAN+rVV10 gave after the learned potential's quench.", "known_error": "It was about 4% under the measured density in 32 chalcogenide glasses and films.", "g_per_cm3": 4.86}, "thermal_conductivity": {"method": "Calculated by the harmonic theory of Allen and Feldman, in r²SCAN+rVV10 without spin, by our plane-wave PAW DFT code. That relaxed the cell's atoms again at its volume, to 0.003 eV/Å, and found its force constants by perturbation theory, at 300 eV and Γ. They were interpolated to 4×4×4 wavevectors, with the long-ranged forces of the Born charges. A mode's diffusivity sums its couplings to the others by the heat flux, and we gave that sum's delta function a Gaussian's standard deviation of 0.38 meV, which is four spacings of the lower half of the modes. The modes have Bose–Einstein statistics, and the structure is frozen at every temperature. Anharmonicity, the long free paths of sound waves, any electrons' heat and a film's interfaces are left out.", "known_error": "It usually reads low, and it failed its check on changes. For about 35 chalcogenide glasses and films at room temperature, it gave a median of about 0.75 of the measured value, and 0.6 to 1.15 for eight in ten. Most bulk selenides read about 0.7, as did Ge₂Sb₂Te₅, the best-measured film, while one laboratory's films and two Te-rich glasses mostly read high. It followed the changes among bulk Ge–Ga–Se glasses, but among like tellurides it did worse than assuming none. Other temperatures are unchecked, and many such glasses soften or crystallise below 600 K.", "at_300_k_w_per_m_k": 0.15, "along_x_y_and_z_at_300_k_w_per_m_k": [0.135, 0.164, 0.15], "by_temperature_w_per_m_k": {"100 K": 0.135, "150 K": 0.143, "200 K": 0.147, "250 K": 0.149, "300 K": 0.15, "400 K": 0.151, "500 K": 0.151, "600 K": 0.151}}, "dielectric_response": {"method": "Perturbation theory in r²SCAN+rVV10 by our DFT code, on one shifted k-point, with the ions' part from the harmonic modes at Γ. One soft mode can dominate that part in a cell.", "known_error": "These weren't checked against measurements, and defect levels in a quenched cell's gap can inflate them. In 99 chalcogenide cells the electronic constant was a median 6% above that of a method in VASP, and the static one 9%. In this cell, the program warned that the k-points may be too few for this response.", "electronic_dielectric_constant": 9.59, "static_dielectric_constant": 19.0, "mean_born_charges_e": {"Ge": 2.33, "Sb": 2.29, "Se": -1.81}}, "run_times": ["r²SCAN+rVV10 relaxation, perturbation theory with a field and Allen–Feldman sums in our DFT code (100 atoms): 1,011 s on 16 vCPUs (AMD EPYC)."]}